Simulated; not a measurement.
{"formula": "CdV3O7", "space_group": "Pnma", "property": "relaxed structure and formation energy", "method": {"name": "r²SCAN+U (U = 1 eV on V)", "program": "dft", "known_error": "On oxides and halides with a U in our tests, it missed measured formation enthalpies by 0.03 eV per atom and volumes by 1% on average. Its competing phases and elements may have used any of our builds. Put on one zero, their energies agreed within 0.13 meV per atom in nine of ten, but about one magnetic run in fifty ended in another state."}, "notes": ["A learned potential took the relaxation's first steps, and DFT finished it. No distortion of lower symmetry was looked for, except any that an order of spins or orbitals brings, so the crystal may be unstable against one.", "The hull is built from a list of measured and predicted phases of these elements, in the same method. Most of those were relaxed by a learned potential and then loosely by DFT, which in a few left the potential's cell as it was.", "The energies of the metals with a U, and of O₂, F₂ and Cl₂, each have a shift that is fitted to measured formation enthalpies.", "A label such as V1 counts that element's sites, in the structure's order.", "The formation energy is relative to hcp Cd, V's fitted energy and O₂'s fitted energy.", "Our list of phases has no other structure of this formula, so none was compared.", "In our tests on six oxides and oxyhalides of Ti or V with one d electron, the gap in r²SCAN with a U was 0.1 to 0.7 eV too narrow in three, but about 0.8 too wide in the three whose measured gaps are only 0.1 to 0.2 eV.", "r²SCAN+U can choose the wrong magnetic order, or give one to a crystal that really has none.", "A U can give moments to a compound with one d electron that really has none, as it does the metal SrVO₃, and VO₂, whose ions really pair."], "caution": "Some of these results are doubtful; see the notes after them.", "values": {"formation_energy_eV_per_atom": -2.285, "energy_above_hull_meV_per_atom": 8, "band_gap_eV": 1.87, "gap_is_direct": false, "least_direct_gap_eV": 1.89, "density_g_per_cm3": 4.45, "volume_Å3_per_atom": 12.79, "magnetic_order": "ferromagnetic", "kind_of_order_is_decided_in_this_method": true, "net_moment_μB_per_formula_unit": 3.0, "dimensions_of_bonding": 3, "is_polar": false, "nearest_neighbours_Å": {"V–O": 1.62, "Cd–O": 2.22}, "neighbours": {"Cd": "7 O at 2.22 to 2.47 Å", "V1 and V2": "5 O (1 at 1.62 and 4 at 1.96 to 1.98 Å) [VO₅ square pyramid]", "O1 and O2": "1 V at 1.62 Å and 1 Cd at 2.22 to 2.45 Å (V–O–Cd 128 to 142°)", "O3 and O4": "3 V at 1.96 to 1.98 Å and 1 Cd at 2.38 to 2.47 Å"}, "shortest_distances_of_other_pairs_Å": {"V–V": 3.01, "Cd–V": 3.35}, "lowest_mixture_of_other_formulas": [{"formula": "Cd2V2O7", "space_group": "C2/m", "share_of_atoms": 0.5, "formation_energy_eV_per_atom": -2.081, "structure_is_from": "the Materials Project"}, {"formula": "V5O9", "space_group": "P-1", "share_of_atoms": 0.318, "formation_energy_eV_per_atom": -2.498}, {"formula": "V3O5", "space_group": "P-1", "share_of_atoms": 0.182, "formation_energy_eV_per_atom": -2.519, "structure_is_from": "the Materials Project"}], "energy_above_that_mixture_meV_per_atom": 8}, "structure": {"cell": {"a": 10.372, "b": 10.285, "c": 5.277}, "sites": [["Cd", "4c", 0.0812, 0.25, 0.1912], ["V", "4c", 0.2891, 0.25, 0.7053], ["V", "8d", 0.1843, 0.5226, 0.7139], ["O", "4c", 0.4448, 0.25, 0.6889], ["O", "8d", 0.0365, 0.5737, 0.7317], ["O", "8d", 0.2203, 0.119, 0.4725], ["O", "8d", 0.2246, 0.1193, 0.9488]], "relaxed_in": "r²SCAN+U (U = 1 eV on V)", "before_relaxation": {"source": "a calculated one from the Materials Project", "space_group": "Pnma", "cell": {"a": 10.654, "b": 10.463, "c": 5.377}, "sites": [["Cd", "4c", 0.0784, 0.25, 0.1876], ["V", "4c", 0.2857, 0.25, 0.7075], ["V", "8d", 0.1861, 0.5236, 0.7162], ["O", "4c", 0.441, 0.25, 0.6898], ["O", "8d", 0.0391, 0.577, 0.731], ["O", "8d", 0.2196, 0.1183, 0.4755], ["O", "8d", 0.2228, 0.1192, 0.9516]]}}, "notes_on_the_results": {"notes": ["Through its 7 O, Cd shares edges with 4 V, and corners with 7 V. Through its 5 O, V1 shares edges with 2 Cd and 2 V, and corners with 1 Cd and 4 V (V–O–V 127 to 130°). Through its 5 O, V2 shares edges with 1 Cd and 3 V, and corners with 3 Cd and 2 V (V–O–V 127 to 130°).", "The relaxed crystal is itself among the listed phases, one from the Materials Project, and the Materials Project or the COD lists a sample in its space group.", "Occupations of the d shells' natural orbitals, out of 1 for each spin, with U = 1 eV on V: V1, majority 0.98, 0.36, 0.31, 0.28, 0.24 and minority 0.31, 0.24 × 2, 0.23, 0.08; V2, majority 0.98, 0.36, 0.31, 0.29, 0.24 and minority 0.30, 0.25, 0.23 × 2, 0.08.", "The electrons with a U may settle in several states, and this is the lowest that a search found in this cell.", "The band gap is indirect, from a point near k = (0.37, 0, 0) to a point near k = (0, 0, 0.32). Both edges of the gap belong to the majority spin. The least direct gap within one spin lies at a point near k = (0, 0, 0.37). Here k is in the reciprocal axes of the conventional cell."]}, "run_times": {"relaxation_and_ground_state": ["The learned potential PET-OMat, first guess at the structure, which DFT may not use (44 atoms): 11 s on 4 vCPUs (AMD EPYC).", "r²SCAN+U single point, 54 runs (spin-polarised): from 12 s (44 atoms, 12 k-points, light settings) to 83 s (44 atoms, 72 k-points) on 16 vCPUs (AMD EPYC), summing to 19 min.", "r²SCAN+U single point, 16 runs (44 atoms, light settings): from 21 s (12 k-points) to 65 s (12 k-points, spin-polarised) on 4 vCPUs, summing to 13 min.", "r²SCAN+U search for the lowest filling of the orbitals, 2 runs (44 atoms, 4 k-points, spin-polarised, light settings): 41 to 45 s each on 4 vCPUs.", "r²SCAN+U relaxation, 4 runs (44 atoms, spin-polarised): from 34 s (24 k-points, 5 steps) to 2.1 min (72 k-points, 5 steps) on 16 vCPUs (AMD EPYC), summing to 4.9 min.", "r²SCAN+U single point with band energies, 3 runs (44 atoms, 72 k-points, spin-polarised): from 34 s (bands at 14 k-points) to 78 s (bands at 56 k-points) on 16 vCPUs (AMD EPYC), summing to 3.1 min.", "Together these used 8.1 vCPU-hours."]}}